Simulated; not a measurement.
{"formula": "CaBe2P2", "space_group": "P-3m1", "property": "Seebeck coefficient against doping and temperature", "of": {"carriers": "electrons"}, "method": {"name": "Boltzmann equation at a constant relaxation time, on HSE06's bands with spin–orbit coupling, as our own script fitted them to its levels and r²SCAN's", "program": "The DFT code and BoltzTraP2 26.3.1", "known_error": "In our tests on 16 doped crystals with gaps under 1 eV in r²SCAN, it missed 66 measured coefficients by 20 μV/K in the median, and nine in ten by under 70."}, "notes": ["BoltzTraP2 interpolated the bands from 452 k-points that symmetry leaves distinct, and misses further points near the edges by about 1 meV.", "Each mass is that of one parabolic band with as many electrons and the same conductivity or Seebeck coefficient.", "The values without an axis are for grains of all orientations side by side.", "While one sign of carrier conducts, the coefficient depends on how the relaxation time changes with energy, and not on its length. The second set of values has scattering in proportion to the density of states, which in doped crystals missed measurements by more, nearly always falling short, and sometimes had the wrong sign.", "The highest power factor is sought among the dopings of 10¹⁷ to 10²¹ per cm³ that give the coefficient the carriers' own sign, and leave the Fermi level within 0.5 eV of the gap.", "Doping only moves the Fermi level in the static crystal's bands, which is crude at 10²¹ per cm³. Phonon drag and polarons are left out, and whether the crystal can be so doped or so heated isn't calculated."], "caution": "Some of these results are doubtful; see the notes after them.", "values": {"net_doping_per_cm3": [1e+18, 1e+19, 1e+20, 1e+21], "seebeck_coefficient_microvolt_per_K": {"300 K": [-604, -406, -212, -55], "600 K": [-677, -479, -282, -98], "900 K": [-715, -519, -321, -130]}, "seebeck_coefficient_with_scattering_by_density_of_states_microvolt_per_K": {"300 K": [-574, -376, -187, -48], "600 K": [-654, -456, -261, -89], "900 K": [-691, -500, -304, -119]}, "seebeck_coefficient_by_axis_microvolt_per_K": {"a": {"300 K": [-604, -406, -211, -55], "600 K": [-677, -478, -282, -99], "900 K": [-716, -519, -321, -130]}, "c": {"300 K": [-632, -434, -234, -44], "600 K": [-682, -483, -284, -89], "900 K": [-706, -517, -318, -126]}}, "conductivity_over_relaxation_time_1e18_per_ohm_m_s": {"300 K": [0.066, 0.66, 6.6, 61], "600 K": [0.064, 0.64, 6.3, 60], "900 K": [0.061, 0.61, 6.1, 58]}, "conductivity_over_relaxation_time_by_axis_1e18_per_ohm_m_s": {"a": {"300 K": [0.097, 0.96, 9.6, 89], "600 K": [0.093, 0.93, 9.2, 87], "900 K": [0.089, 0.89, 8.9, 85]}, "c": {"300 K": [0.0051, 0.052, 0.55, 5.6], "600 K": [0.0056, 0.056, 0.57, 5.3], "900 K": [0.0055, 0.055, 0.55, 5.1]}}, "undoped_seebeck_coefficient_microvolt_per_K": {"900 K": -31}, "undoped_seebeck_coefficient_with_scattering_by_density_of_states_microvolt_per_K": {"900 K": 555}, "undoped_seebeck_coefficient_by_axis_microvolt_per_K": {"a": {"900 K": -126}, "c": {"900 K": 670}}, "undoped_conductivity_over_relaxation_time_1e18_per_ohm_m_s": {"900 K": 0.0034}, "undoped_conductivity_over_relaxation_time_by_axis_1e18_per_ohm_m_s": {"a": {"900 K": 0.0045}, "c": {"900 K": 0.0012}}, "undoped_carriers_of_each_sign_per_cm3": {"900 K": 2.7e+16}, "fermi_level_above_the_conduction_band_bottom_eV": {"300 K": [-0.12, -0.06, 0.01, 0.15], "600 K": [-0.29, -0.17, -0.05, 0.15], "900 K": [-0.48, -0.3, -0.11, 0.13]}, "conductivity_mass_in_electron_masses": {"300 K": [0.43, 0.43, 0.43, 0.46], "600 K": [0.44, 0.44, 0.45, 0.47], "900 K": [0.46, 0.46, 0.46, 0.48]}, "seebeck_mass_in_electron_masses": {"300 K": [2.4, 2.4, 2.3, 1.9], "600 K": [2.1, 2.1, 2.0, 1.8], "900 K": [1.9, 1.9, 1.9, 1.7]}, "highest_power_factor_over_relaxation_time_1e10_W_per_m_K2_s": {"300 K": 32, "600 K": 69, "900 K": 100}, "doping_at_that_power_factor_per_cm3": {"300 K": 2e+20, "600 K": 4e+20, "900 K": 6e+20}, "seebeck_coefficient_at_that_power_factor_microvolt_per_K": {"300 K": -154, "600 K": -161, "900 K": -167}, "gap_of_these_bands_eV": 1.36}, "structure": {"cell": {"a": 3.742, "c": 6.604}, "sites": [["Ca", "1a", 0, 0, 0], ["Be", "2d", "1/3", "2/3", 0.3777], ["P", "2d", "1/3", "2/3", 0.7158]], "relaxed_in": "r²SCAN", "starting_structure": "a calculated one from the Materials Project"}, "ground_state": {"method": "r²SCAN", "program": "dft", "energy_above_hull_meV_per_atom": 0, "magnetic_order": "none"}, "notes_on_the_results": {"notes": ["The bands are r²SCAN's, corrected by a fit to HSE06's own levels at 72 k-points. Near the edges the fit misses a point that is left out of it by about 1 meV, on average.", "The bands have a gap of 1.36 eV, against a gap of 0.98 eV in r²SCAN with spin–orbit coupling.", "Within 0.3 eV of their bottom, the conduction bands have minima at M (3 valleys). Valleys with a barrier of under 15 meV between them count as one.", "The undoped values hang on the gap, and the coefficient above all on the assumption that electrons and holes have the same relaxation time. At 900 K the two sets disagree even in its sign, so the bands alone don't settle it. At 900 K they hold only for a perfect crystal, since a real one's defects can outnumber so few carriers. At 300 and 600 K the gap is too wide for the sums to give them.", "The remaining notes are on the crystal's structure and ground state.", "At its size, the gap in r²SCAN is typically 20 to 40% too narrow, by our tests, and can be under half the real one."]}, "run_times": {"this_property": ["r²SCAN+SOC single point with band energies, 4 runs (5 atoms, 144 k-points): from 8 s (bands at 4 k-points) to 22 s (bands at 69 k-points) on 4 vCPUs (Intel Xeon), summing to 54 s.", "r²SCAN+SOC single point with band energies, 2 runs (5 atoms, 144 k-points): 7 s (bands at 255 k-points) and 14 s (bands at 172 k-points) on 16 vCPUs (Intel Xeon).", "Gaussian-process model of a hybrid's correction to the bands, 3 runs: 1 to 2 s each on 4 vCPUs (AMD EPYC), summing to 5 s.", "HSE06+SOC single point with band energies, 2 runs (5 atoms, 144 k-points, light settings): 42 s (bands at 20 k-points) and 1.7 min (bands at 28 k-points) on 16 vCPUs (Intel Xeon).", "BoltzTraP2, band interpolation and Boltzmann transport (5 atoms, 5 bands, 452 irreducible k-points): 10 s on 4 vCPUs (AMD EPYC).", "BoltzTraP2, band interpolation and search for valleys (5 atoms, 5 bands, 452 irreducible k-points): 6 s on 4 vCPUs (AMD EPYC).", "Together these used 50 vCPU-minutes."]}}